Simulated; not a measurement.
{"formula": "Cd2MnPaO6", "space_group": "P-1", "property": "refractive index and optical absorption", "method": {"name": "r²SCAN+U by independent particles, moved to HSE06's gap, without excitons, local fields, phonons or spin–orbit coupling", "program": "dft", "known_error": "We have no test on magnets, and in our tests on 54 other crystals with direct gaps over 1.2 eV, it missed the refractive index measured below the gap by 3% on average."}, "notes": ["In a magnet one shift for all transitions is crude, and those within an ion's own shell, which colour many such crystals, are missing. If p, d or f levels of Pa form a band edge, spin–orbit coupling mixes them, which can brighten a weak or forbidden transition, though not one that parity forbids. r²SCAN+U misplaces the f levels of Pa, so the transitions from or to them are unreliable.", "The onsets share the error of HSE06's gap. In our tests on 44 magnetic insulators of 3d metals, HSE06 missed the measured gap, mostly an edge of absorption, by 0.7 eV on average, and was usually too wide.", "The remaining notes are on the crystal's structure and ground state.", "Few compounds of Pa have been made, so a missing competing phase is likelier than usual.", "In our tests on oxides, the gap in r²SCAN with a U missed measured ones by 0.5 eV on average, and was about as often too wide as too narrow.", "r²SCAN+U can choose the wrong magnetic order, or give one to a crystal that really has none.", "With a U, an order of the d orbitals can distort a crystal far more than it really does."], "structure": {"cell": {"a": 5.443, "b": 5.559, "c": 5.812, "alpha": 117.42, "beta": 90.13, "gamma": 117.51}, "sites": [["Cd", "2i", 0.2648, 0.5501, 0.8314], ["Mn", "1a", 0, 0, 0], ["Pa", "1f", 0.5, 0, 0.5], ["O", "2i", 0.1256, 0.87, 0.2114], ["O", "2i", 0.2371, 0.8985, 0.769], ["O", "2i", 0.379, 0.5215, 0.2498]], "relaxed_in": "r²SCAN+U (U = 1.7 eV on Mn)", "starting_structure": "a calculated one from the Alexandria database"}, "values": {"refractive_index_at_long_wavelengths": 2.1, "electronic_permittivity": 4.42, "refractive_index_at_589_nm": 2.16, "refractive_index_at_589_nm_by_polarisation": {"at 62° from a": 2.08, "at 21° from c": 2.18, "at 31° from a": 2.22}, "birefringence_at_long_wavelengths": 0.116, "birefringence_at_589_nm": 0.131, "abbe_number": 26, "onset_of_direct_absorption_at_1_per_μm_eV": 3.32, "onset_above_band_gap_eV": 0.19, "onset_of_direct_absorption_at_10_per_μm_eV": 4.34, "direct_absorption_at_589_nm_per_μm": 0, "efficiency_of_an_ideal_solar_cell_0.5_μm_thick_by_direct_absorption_percent": 1.5}, "ground_state": {"method": "r²SCAN+U", "program": "dft", "energy_above_hull_meV_per_atom": 83, "magnetic_order": "antiferromagnetic"}, "notes_on_the_results": {"notes": ["Every transition is moved up by 1.45 eV, which makes the least direct gap 3.30 eV, as in HSE06. The band gap in HSE06 is 3.13 eV, and without phonons nothing is absorbed between the two.", "The transition across r²SCAN+U's least direct gap is weak: its Kane energy 2|p|²/m is 0.01 eV, as a mean over polarisations. No transition at that point up to 3.0 eV higher has a mean Kane energy of 1 eV.", "The polarisations' onsets lie close together: their spread, from where one reaches 1 per μm to where all do, is 0.04 eV.", "Up to 10 eV, the mean ε₂, smoothed by 0.1 eV, has a peak of 5.7 at 6.4 eV.", "Sunlight (AM1.5G) offers 1.2 mA/cm² above the band gap of 3.13 eV, of which a film 500 nm thick on a mirror, with no reflection at its front, absorbs 0.6 by direct transitions. With only the radiative loss of a perfect absorber with that gap, a film's efficiency would be 1.5%.", "The remaining notes are on the crystal's structure and ground state.", "The crystal's relaxation began in space group R-3 with 10 atoms in the primitive cell, and didn't keep that symmetry."]}, "run_times": {"this_property": ["HSE06 single point with band energies (20 atoms, 36 k-points, bands at 8 k-points, spin-polarised): 19 min on 16 vCPUs (Intel Xeon).", "r²SCAN+U single point with independent-particle optics, 2 runs (20 atoms, 168 k-points, spin-polarised): 2.2 min (1 k-point for the optics, 63 empty bands) and 31 min (93 empty bands, k·p interpolation between the k-points) on 16 vCPUs (Intel Xeon).", "Together these used 14 vCPU-hours."]}}